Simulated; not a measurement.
{"formula": "ZrB12", "space_group": "Fm-3m", "property": "Raman spectrum", "method": {"name": "harmonic modes at Γ, from force constants by perturbation theory in r²SCAN", "program": "The DFT code, with our own scripts for the modes and their symmetries", "known_error": "In our tests on 8 metals, half of 23 measured Raman lines were met within 2.1%, but three were 13 to 15% off."}, "notes": ["Only a few kinds of bond are examined in naming a mode's motion, so it may also stretch others.", "The lines' areas aren't calculated.", "The k-points can move a metal's low modes far: in our tests a denser mesh raised one by half in one metal, and made a large imaginary one real in another."], "caution": "Some of these results are doubtful; see the notes after them.", "structure": {"cell": {"a": 7.393}, "sites": [["Zr", "4a", 0, 0, 0], ["B", "48i", 0.5, 0.1696, 0.1696]], "relaxed_in": "r²SCAN", "starting_structure": "a measured one from the Crystallography Open Database"}, "values": {"lines_allowed_by_symmetry": 5, "strongest_line_cm-1": null, "strongest_line_percent_of_area": null, "strongest_line_efficiency_1e-9_per_cm_per_sr": null, "total_efficiency_1e-9_per_cm_per_sr": null, "lines": [{"frequency_cm-1": 651, "symmetry": "Eg", "kinetic_energy_and_motion": "B 100%"}, {"frequency_cm-1": 810, "symmetry": "T2g", "kinetic_energy_and_motion": "B 100%; stretches B–B"}, {"frequency_cm-1": 1024, "symmetry": "Eg", "kinetic_energy_and_motion": "B 100%; stretches B–B"}, {"frequency_cm-1": 1090, "symmetry": "A1g", "kinetic_energy_and_motion": "B 100%; stretches B–B"}, {"frequency_cm-1": 1098, "symmetry": "T2g", "kinetic_energy_and_motion": "B 100%; stretches B–B"}], "optical_modes_by_where_symmetry_allows_them": {"Raman": "A1g + 2Eg + 2T2g", "infrared": "3T1u", "neither Raman nor infrared": "A2g + A2u + Eu + 2T1g + 2T2u"}}, "ground_state": {"method": "r²SCAN", "program": "dft", "energy_above_hull_meV_per_atom": 17, "magnetic_order": "none"}, "notes_on_the_results": {"notes": ["In r²SCAN the crystal has no gap, so any laser would be in resonance.", "A separate calculation of its harmonic spectrum, by frozen waves, found no imaginary mode at its own wavevectors."]}, "run_times": {"this_property": ["r²SCAN DFPT Γ-point phonons with their ground state (13 atoms, 1,024 k-points): 2.1 min on 16 vCPUs (AMD EPYC)."]}}